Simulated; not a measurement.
{"formula": "W2RhIr2B5", "space_group": "Imm2", "property": "relaxed structure and formation energy", "method": {"name": "r²SCAN", "program": "our DFT code", "known_error": "On alloys and other crystals with few anions or none in our tests, it missed measured formation enthalpies by 0.05 eV per atom and volumes by 1.5% on average. Its competing phases and elements may have used any of our builds. Put on one zero, their energies agreed within 0.13 meV per atom in nine of ten, but about one magnetic run in fifty ended in another state."}, "notes": ["A learned potential took the relaxation's first steps, and DFT finished it. No distortion of lower symmetry was looked for, except any that an order of spins or orbitals brings, so the crystal may be unstable against one.", "The values with spin–orbit coupling rest on a further run, with no atom moved. All the others leave it out. In our tests on six compounds, our DFT code and VASP differed by 0.01 eV per atom on average in the coupling's effect on the formation energy.", "The hull is built from a list of measured and predicted phases of these elements, in the same method. Most of those were relaxed by a learned potential and then loosely by DFT, which in a few left the potential's cell as it was.", "In our tests the cohesive energies of 22 transition metals missed by 0.4 eV per atom on average, and a compound carries its elements' errors in proportion.", "The states at the Fermi level are averaged over about 0.1 eV.", "A label such as B1 counts that element's sites, in the structure's order.", "Our list of phases has no other structure of this formula, so none was compared."], "values": {"formation_energy_eV_per_atom": -0.377, "energy_above_hull_meV_per_atom": 12, "cohesive_energy_eV_per_atom": 7.03, "band_gap_eV": 0.0, "states_at_fermi_level_per_eV_per_atom": 0.29, "unenhanced_sommerfeld_coefficient_mJ_per_K2_per_mol_of_atoms": 0.68, "density_g_per_cm3": 14.27, "volume_Å3_per_atom": 10.58, "magnetic_order": "none", "formation_energy_with_spin_orbit_eV_per_atom": -0.364, "band_gap_with_spin_orbit_eV": 0.0, "states_at_fermi_level_with_spin_orbit_per_eV_per_atom": 0.3, "dimensions_of_bonding": 3, "is_polar": true, "nearest_neighbours_Å": {"B–B": 1.76, "Rh–B": 2.17, "Ir–B": 2.19, "W–B": 2.21}, "neighbours": {"W": "6 B (2 at 2.21 and 4 at 2.29 Å), 2 Rh at 2.78 Å, 2 W at 2.88 Å and 4 Ir (2 at 2.88 and 2 at 2.90 Å) [1 more B at 2.88 Å]", "Rh": "2 B at 2.17 Å (83° apart), 4 Ir (2 at 2.76 and 2 at 2.79 Å), 4 W at 2.78 Å and 2 Rh at 2.88 Å", "Ir": "4 B (3 at 2.19 and 1 at 2.20 Å), 2 Rh at 2.76 and 2.79 Å, 3 Ir (2 at 2.88 and 1 at 2.97 Å) and 4 W (2 at 2.88 and 2 at 2.90 Å)", "B1": "2 Rh at 2.17 Å and 4 Ir at 2.19 Å", "B2": "3 B (2 at 1.76 and 1 at 1.87 Å), 1 Ir at 2.19 Å and 3 W (1 at 2.21 and 2 at 2.29 Å)", "B3": "3 B (2 at 1.76 and 1 at 1.87 Å), 1 Ir at 2.20 Å and 3 W (1 at 2.21 and 2 at 2.29 Å)"}, "lowest_mixture_of_other_formulas": [{"formula": "W2Ir3B5", "space_group": "Imm2", "share_of_atoms": 0.667, "formation_energy_eV_per_atom": -0.378, "structure_is_from": "the Materials Project"}, {"formula": "RhB", "space_group": "P6_3/mmc", "share_of_atoms": 0.2, "formation_energy_eV_per_atom": -0.435, "structure_is_from": "the Materials Project"}, {"formula": "WB", "space_group": "I4_1/amd", "share_of_atoms": 0.133, "formation_energy_eV_per_atom": -0.379, "structure_is_from": "the Materials Project"}], "energy_above_that_mixture_meV_per_atom": 12}, "structure": {"cell": {"a": 2.879, "b": 15.688, "c": 4.686}, "sites": [["W", "4d", 0, 0.3488, 0], ["Rh", "2a", 0, 0, 0.499], ["Ir", "4d", 0, 0.0947, 0.0023], ["B", "2b", 0, 0.5, 0.6531], ["B", "4d", 0, 0.2207, 0.8009], ["B", "4d", 0, 0.2215, 0.2005]], "relaxed_in": "r²SCAN", "before_relaxation": {"source": "a calculated one, made by putting other elements into a structure from the Materials Project or the Crystallography Open Database and relaxing it with the learned potential PET-OMat", "space_group": "Imm2", "cell": {"a": 2.888, "b": 15.812, "c": 4.719}, "sites": [["W", "4d", 0, 0.3488, 0], ["Rh", "2a", 0, 0, 0.4995], ["Ir", "4d", 0, 0.0946, 0.0009], ["B", "2b", 0, 0.5, 0.655], ["B", "4d", 0, 0.2214, 0.8034], ["B", "4d", 0, 0.2219, 0.1967]]}}, "notes_on_the_results": {"notes": ["The formation energy is relative to bcc W, fcc Rh, fcc Ir and α-rhombohedral B.", "No lower state came from starting with parallel or opposed spins.", "Its electrons could fill whole bands, but these overlap the next by at least 1.58 eV."]}, "run_times": {"relaxation_and_ground_state": ["Our DFT code, r²SCAN single point, 8 runs (10 atoms): from 11 s (336 k-points, light settings) to 24 s (972 k-points) on 4 vCPUs (AMD EPYC), summing to 2.2 min.", "Our DFT code, r²SCAN single point, 4 runs (20 atoms, spin-polarised, light settings): from 16 s (168 k-points) to 26 s (240 k-points) on 16 vCPUs (AMD EPYC), summing to 92 s.", "Our DFT code, r²SCAN relaxation, 2 runs (10 atoms): 12 s (400 k-points, 7 steps) and 15 s (972 k-points, 4 steps) on 16 vCPUs (AMD EPYC).", "Our DFT code, r²SCAN single point with band energies (10 atoms, 405 k-points, bands at 363 k-points): 13 s on 16 vCPUs (AMD EPYC).", "Our DFT code, r²SCAN single point with density of states (10 atoms, 200 k-points, 1,600-point k-mesh for the density of states): 12 s on 16 vCPUs (AMD EPYC).", "Our DFT code, r²SCAN+SOC single point with density of states (10 atoms, 200 k-points, 1,600-point k-mesh for the density of states): 41 s on 16 vCPUs (AMD EPYC).", "Together these used 58 vCPU-minutes."]}}